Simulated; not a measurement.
{"formula": "GaAl4P5", "space_group": "Imm2", "property": "surface energy and band edges", "of": {"face": "(0 1 0)", "terminations": ["GaP, with AlP at 1.93 Å beneath it as cut", "AlP, with AlP at 1.94 Å, AlP at 3.87 Å and AlP at 5.81 Å beneath it as cut"]}, "method": {"name": "r²SCAN on a slab, with HSE06 for the band edges that are marked so", "program": "dft", "known_error": "In our tests on ten faces, ionisation energies were on average 0.4 eV off in HSE06 and 0.8 in r²SCAN, and up to 1.1 and 1.7 too low (MgO), and seven faces' affinities 0.3 and 0.4 eV off on average, and up to 0.9 and 1.2; the surface energy is untested."}, "notes": ["The band edges are the crystal's own, and leave out the face's states in the gap, which either side may hold.", "The cut breaks 4.7 Al–P (2.37 Å) and 4.7 Ga–P (2.37 Å) bonds per nm², for the two new faces together.", "The slab's two sides differ, so its energy and stress are their means, and any pair of numbers is in the order of the terminations.", "The slab is bare and stoichiometric. A learned potential (PET-OMat) chose its cut and starting positions, from which r²SCAN relaxed it, with its middle held. A reconstruction may have been missed.", "The remaining notes are on the crystal's structure and ground state.", "The gap in r²SCAN is typically 20 to 30% too narrow, by our tests."], "values": {"mean_surface_energy_J_per_m2": 0.96, "ionisation_energy_eV": [5.93, 5.82], "electron_affinity_eV": [4.02, 3.91], "ionisation_energy_hse06_eV": [6.16, 6.07], "electron_affinity_hse06_eV": [3.89, 3.81], "empty_surface_states_below_conduction_bottom_eV": 0.47, "mean_tensile_surface_stress_averaged_over_directions_N_per_m": 0.6, "outer_atoms_move_out_from_slab_middle_A": [{"Ga": -0.44, "P": 0.18}, {"P": 0.17, "Al": -0.43}]}, "structure": {"cell": {"a": 3.873, "b": 19.354, "c": 5.471}, "sites": [["Ga", "2a", 0, 0, 0], ["Al", "4d", 0, 0.1998, 0.0002], ["Al", "4d", 0, 0.4002, 0], ["P", "2b", 0, 0.5, 0.7497], ["P", "4d", 0, 0.0999, 0.7497], ["P", "4d", 0, 0.3, 0.7502]], "relaxed_in": "r²SCAN", "starting_structure": "a guess, made by putting other elements into another crystal's structure, and relaxing or resizing it with learned potentials", "slab": {"atoms": 30, "thickness_A": 29.0, "surface_cell": {"a": 3.87, "b": 5.47, "gamma": 90.0}}}, "ground_state": {"method": "r²SCAN", "program": "dft", "energy_above_hull_meV_per_atom": 2, "magnetic_order": "none"}, "notes_on_the_results": {"notes": ["Another cut of this face gives 1.03 J/m²."]}, "run_times": {"this_property": ["The learned potential PET-OMat, first guess at the structure, which DFT may not use (10 atoms): 8 s on 4 vCPUs (AMD EPYC).", "The learned potential PET-OMat, screening and relaxations of candidate slabs, 3 runs (at most 128 atoms): from 28 s (1 face) to 3.7 min (14 faces) on 16 vCPUs, summing to 4.7 min.", "r²SCAN single point, 8 runs (cell with vacuum): from 15 s (30 atoms, 24 k-points) to 46 s (90 atoms, 8 k-points) on 16 vCPUs (AMD EPYC), summing to 3.5 min.", "r²SCAN single point, 9 runs: from 11 s (10 atoms, 104 k-points) to 38 s (60 atoms, 3 k-points, cell with vacuum) on 4 vCPUs (AMD EPYC), summing to 3.0 min.", "r²SCAN relaxation in a fixed cell, 8 runs (cell with vacuum): from 9 s (20 atoms, 15 k-points, 4 steps) to 35 s (90 atoms, 4 k-points, 4 steps) on 16 vCPUs (AMD EPYC), summing to 2.6 min.", "r²SCAN single point with band energies, 4 runs (cell with vacuum): from 36 s (30 atoms, 24 k-points, bands at 33 k-points) to 98 s (90 atoms, 8 k-points, bands at 13 k-points) on 16 vCPUs (AMD EPYC), summing to 4.5 min.", "r²SCAN single point with band energies, 2 runs (10 atoms, bands at 1 k-point): 8 s (64 k-points) and 8 s (48 k-points) on 4 vCPUs (AMD EPYC).", "HSE06 single point with band energies (10 atoms, 64 k-points, bands at 2 k-points): 19 s on 16 vCPUs (AMD EPYC).", "HSE06 single point, 4 runs (cell with vacuum): from 91 s (20 atoms, 12 k-points) to 9.4 min (60 atoms, 4 k-points) on 16 vCPUs (AMD EPYC), summing to 20 min.", "Together these used 9.6 vCPU-hours.", "These runs were for 4 cuts of its faces together."]}}